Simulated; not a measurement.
{"material": "amorphous CaO on Ge₇Sn", "family": "amorphous insulators on silicon, germanium and other cubic channels", "design": {"channel": "Ge7Sn", "host": "Ca", "guest": null, "share": 0.5, "nitrogen": 0}, "what": "one periodic stack of amorphous CaO and Ge₇Sn(001), with two interfaces", "formula": "Ca71Sn12Ge76O87", "method": "A stack is periodic, with two abrupt interfaces on Ge₇Sn(001), and has no native oxide, interlayer, hydrogen or fixed charge. The insulator has just enough extra anions to take the electrons of the faces' cut bonds. The channel is an unstrained, ordered cell of eight atoms, and not a random alloy. The insulator was melted and quenched between the faces by the learned potential PET-MAD, with every mass set to 25 u, under restraints that keep the channel whole, its back bonds free of anions, the anions apart and the film unpolarised. Then r²SCAN relaxed it for up to about eight steps at one k-point, with the channel's inner planes held, and lined up the two sides by the potentials at their atoms. The insulator's edges are medians over 6 cells of the glass alone, which PET-MAD quenched and r²SCAN relaxed. They are from PBE0 with 1/ε∞ of exact exchange, in one snapshot of PET-MAD's zero-point and 300 K vibrations. The channel's edges are HSE06's at r²SCAN's lattice, with the valence edge raised as spin–orbit coupling raises r²SCAN's. The code is our DFT code, but for the channel's lattice and spin–orbit shift and the glass's ε∞, which are VASP's.", "check_against_measurements": {"summary": "This method failed its check, against internal photoemission from one group on 12 channels and photoemission from seven groups on silicon. Between channels, a change in the insulator's conduction edge over the channel's valence edge was 0.68 eV off (root mean square), where 0.5 was allowed and predicting no change gives 0.70. A change of insulator was 0.69 eV off for electrons, against 0.64, and 0.87 for holes, against 0.92. Without silica, both were about twice as far off as predicting no change. Against internal photoemission, the conduction edges of insulators other than silica lay 0.5 eV too low on silicon, on average, and 0.5 eV too high on germanium. Barriers for holes were 0.7 eV too high on average, and Al₂O₃'s and HfO₂'s on silicon 0.9 to 2.3 eV too high. Nine of the alloy channels weren't compared, SiGe among them. The channel's gap, which the barrier for electrons subtracts, is unchecked, as are the density, the permittivity and the bonds.", "properties": {}}, "caveats": ["The potential feels no long-range field, and it sets where the ions near the interface end up, and so the interface's dipole. Melting eight pairs again in r²SCAN moved their mean barriers by up to 0.7 eV, and the standard errors leave that out.", "A stack has a gap if r²SCAN gives it over 0.3 eV at its one k-point. The others are averaged in, and the mean is unsound if they are the majority.", "By our own rule, a cell is partly crystallised if its cations' strongest Bragg peak is over half a perfect crystal's. Glassy ones have 0.15 to 0.4 of it, and some lie between.", "The hybrid's gaps of these glasses can miss those of real films by about 2 eV either way. Silica's is 9.9 eV against a measured 8.9 (Afanas'ev and Stesmans, 2000)."], "caution": "Some of these results are doubtful; see the notes after them.", "this_stack": {"electron_barrier_ev": 2.792, "hole_barrier_ev": 1.956, "r2scan_gap_at_one_k_point_ev": 0.499}, "mean_of_all_stacks": {"electron_barrier_ev": 2.473, "hole_barrier_ev": 2.276, "percent_with_a_gap": 80.0}, "partly_crystallised": false, "strongest_bragg_peak_of_the_cations": 0.296, "mean_atom_of_the_channel_faces": {"bonds_to_insulator_anions": 1.938, "bonds_to_insulator_cations": 0.0, "bonds_along_the_face": 0.125, "share_with_under_four_bonds": 0.0}, "largest_force_left_ev_angstrom": 1.304, "quench_ps": 13.8, "structure_from_learned_potential": {"lattice_angstrom": [[11.592, 0.0, 0.0], [0.0, 11.592, 0.0], [0.0, 0.0, 37.647]], "sites_fractional": [["Ge", 0.9993, 0.9788, 0.3916], ["Ge", 0.269, 0.2965, 0.3942], ["Ge", 0.0163, 0.5142, 0.3916], ["Ge", 0.2182, 0.7266, 0.3877], ["Ge", 0.5262, 0.9957, 0.3833], ["Ge", 0.7135, 0.2344, 0.3877], ["Ge", 0.4979, 0.4709, 0.3889], ["Ge", 0.778, 0.7742, 0.3967], ["Ge", 0.1354, 0.39, 0.3501], ["Sn", 0.3571, 0.1205, 0.3541], ["Ge", 0.1164, 0.8659, 0.3473], ["Sn", 0.3809, 0.6224, 0.3514], ["Ge", 0.6166, 0.3659, 0.3452], ["Sn", 0.8827, 0.1304, 0.3535], ["Ge", 0.6475, 0.869, 0.348], ["Sn", 0.8666, 0.6203, 0.3512], ["Ge", 0.0102, 0.2594, 0.3115], ["Ge", 0.2404, 0.9919, 0.3097], ["Ge", 0.9951, 0.7471, 0.3085], ["Ge", 0.252, 0.503, 0.3081], ["Ge", 0.491, 0.2421, 0.3091], ["Ge", 0.7567, 0.003, 0.3092], ["Ge", 0.5092, 0.7546, 0.3104], ["Ge", 0.7411, 0.4926, 0.3089], ["Ge", 0.125, 0.125, 0.2707], ["Ge", 0.375, 0.375, 0.2707], ["Ge", 0.125, 0.625, 0.2707], ["Ge", 0.375, 0.875, 0.2707], ["Ge", 0.625, 0.125, 0.2707], ["Ge", 0.875, 0.375, 0.2707], ["Ge", 0.625, 0.625, 0.2707], ["Ge", 0.875, 0.875, 0.2707], ["Ge", 0.0041, 0.9959, 0.2335], ["Ge", 0.2459, 0.2541, 0.2335], ["Ge", 0.0041, 0.4959, 0.2335], ["Ge", 0.2459, 0.7541, 0.2335], ["Ge", 0.5041, 0.9959, 0.2335], ["Ge", 0.7459, 0.2541, 0.2335], ["Ge", 0.5041, 0.4959, 0.2335], ["Ge", 0.7459, 0.7541, 0.2335], ["Ge", 0.125, 0.375, 0.1937], ["Sn", 0.375, 0.125, 0.1937], ["Ge", 0.125, 0.875, 0.1937], ["Sn", 0.375, 0.625, 0.1937], ["Ge", 0.625, 0.375, 0.1937], ["Sn", 0.875, 0.125, 0.1937], ["Ge", 0.625, 0.875, 0.1937], ["Sn", 0.875, 0.625, 0.1937], ["Ge", 0.0041, 0.2541, 0.154], ["Ge", 0.2459, 0.9959, 0.154], ["Ge", 0.0041, 0.7541, 0.154], ["Ge", 0.2459, 0.4959, 0.154], ["Ge", 0.5041, 0.2541, 0.154], ["Ge", 0.7459, 0.9959, 0.154], ["Ge", 0.5041, 0.7541, 0.154], ["Ge", 0.7459, 0.4959, 0.154], ["Ge", 0.125, 0.125, 0.1167], ["Ge", 0.375, 0.375, 0.1167], ["Ge", 0.125, 0.625, 0.1167], ["Ge", 0.375, 0.875, 0.1167], ["Ge", 0.625, 0.125, 0.1167], ["Ge", 0.875, 0.375, 0.1167], ["Ge", 0.625, 0.625, 0.1167], ["Ge", 0.875, 0.875, 0.1167], ["Ge", 0.0063, 0.9976, 0.0793], ["Ge", 0.2579, 0.2423, 0.078], ["Ge", 0.0136, 0.489, 0.0772], ["Ge", 0.2434, 0.7582, 0.078], ["Ge", 0.5108, 0.9931, 0.076], ["Ge", 0.7464, 0.2535, 0.0785], ["Ge", 0.4944, 0.5048, 0.08], ["Ge", 0.7536, 0.7513, 0.0796], ["Ge", 0.1393, 0.3612, 0.0376], ["Sn", 0.3843, 0.1186, 0.0328], ["Ge", 0.1113, 0.8681, 0.0379], ["Sn", 0.3717, 0.632, 0.0354], ["Ge", 0.6166, 0.3807, 0.0444], ["Sn", 0.8855, 0.13, 0.0369], ["Ge", 0.6448, 0.8731, 0.0368], ["Sn", 0.8971, 0.6371, 0.0392], ["Ge", 0.044, 0.2301, 0.9922], ["Ge", 0.2293, 0.9959, 0.9949], ["Ge", 0.9328, 0.7931, 0.9879], ["Ge", 0.2718, 0.4653, 0.9962], ["Ge", 0.4992, 0.286, 0.9965], ["Ge", 0.8018, 0.966, 0.996], ["Ge", 0.5413, 0.7298, 0.9977], ["Ge", 0.7316, 0.5152, 0.0088], ["Ca", 0.0342, 0.6811, 0.7127], ["O", 0.7937, 0.1541, 0.8402], ["O", 0.3552, 0.3368, 0.7044], ["O", 0.6961, 0.721, 0.7149], ["Ca", 0.6049, 0.5823, 0.5854], ["O", 0.1889, 0.2876, 0.4332], ["Ca", 0.4693, 0.0436, 0.5286], ["O", 0.9875, 0.4842, 0.5197], ["Ca", 0.7702, 0.5445, 0.692], ["Ca", 0.8013, 0.4811, 0.5406], ["O", 0.0385, 0.5828, 0.8962], ["O", 0.7323, 0.595, 0.8963], ["O", 0.898, 0.8692, 0.4109], ["O", 0.6411, 0.0752, 0.4982], ["O", 0.4518, 0.6776, 0.8205], ["Ca", 0.0973, 0.3857, 0.9021], ["Ca", 0.4926, 0.3414, 0.7512], ["Ca", 0.5559, 0.7003, 0.7645], ["Ca", 0.5201, 0.2407, 0.5986], ["Ca", 0.9692, 0.3421, 0.7247], ["O", 0.3674, 0.0745, 0.4758], ["Ca", 0.9802, 0.6758, 0.5341], ["Ca", 0.0856, 0.8521, 0.7783], ["O", 0.6636, 0.487, 0.4958], ["O", 0.9988, 0.2759, 0.9499], ["Ca", 0.3956, 0.8491, 0.9149], ["Ca", 0.6608, 0.9101, 0.4693], ["O", 0.4271, 0.8496, 0.7648], ["Ca", 0.5104, 0.3988, 0.5282], ["O", 0.7072, 0.659, 0.8029], ["O", 0.8488, 0.0525, 0.6791], ["Ca", 0.9198, 0.1795, 0.8861], ["O", 0.6069, 0.1236, 0.3955], ["O", 0.6528, 0.4099, 0.7194], ["Ca", 0.0677, 0.8105, 0.45], ["Ca", 0.3223, 0.5391, 0.7113], ["Ca", 0.6799, 0.8468, 0.5736], ["O", 0.5811, 0.5301, 0.4227], ["Ca", 0.6342, 0.4449, 0.9248], ["Ca", 0.8782, 0.5404, 0.9286], ["O", 0.1331, 0.2051, 0.6029], ["O", 0.0262, 0.7641, 0.5825], ["Ca", 0.5211, 0.4181, 0.6687], ["Ca", 0.4418, 0.9324, 0.6093], ["Ca", 0.9728, 0.1752, 0.6446], ["Ca", 0.823, 0.8458, 0.6847], ["O", 0.625, 0.6021, 0.9853], ["O", 0.1289, 0.2414, 0.5139], ["O", 0.1465, 0.1214, 0.9788], ["O", 0.4026, 0.3652, 0.4099], ["O", 0.3182, 0.9385, 0.5603], ["O", 0.5899, 0.2711, 0.9603], ["Ca", 0.1546, 0.0053, 0.8408], ["O", 0.6093, 0.2133, 0.653], ["Ca", 0.3037, 0.6846, 0.7836], ["Ca", 0.1703, 0.6717, 0.8541], ["Ca", 0.6925, 0.972, 0.8551], ["Ca", 0.057, 0.3699, 0.5706], ["O", 0.1049, 0.6349, 0.4084], ["O", 0.7078, 0.2804, 0.4319], ["O", 0.0861, 0.2161, 0.6942], ["Ca", 0.966, 0.059, 0.7289], ["O", 0.5568, 0.8399, 0.8783], ["Ca", 0.2315, 0.2949, 0.6495], ["O", 0.9017, 0.465, 0.5935], ["Ca", 0.0746, 0.388, 0.4769], ["Ca", 0.4351, 0.052, 0.7699], ["O", 0.0454, 0.2754, 0.8556], ["O", 0.9541, 0.4576, 0.4303], ["Ca", 0.755, 0.4567, 0.4443], ["O", 0.8491, 0.2078, 0.7523], ["O", 0.3953, 0.3886, 0.9779], ["O", 0.3185, 0.0548, 0.7221], ["O", 0.3505, 0.2287, 0.7966], ["O", 0.8539, 0.7241, 0.9533], ["Ca", 0.9422, 0.9069, 0.916], ["O", 0.2285, 0.5227, 0.8209], ["Ca", 0.6796, 0.1685, 0.7895], ["Ca", 0.3401, 0.8675, 0.7119], ["O", 0.4193, 0.5969, 0.6637], ["Ca", 0.7366, 0.4705, 0.7755], ["O", 0.4323, 0.2252, 0.5451], ["O", 0.8615, 0.4585, 0.8205], ["O", 0.4338, 0.5557, 0.5549], ["O", 0.202, 0.4939, 0.9559], ["O", 0.7879, 0.3285, 0.9068], ["O", 0.9941, 0.7017, 0.8052], ["O", 0.7665, 0.673, 0.557], ["Ca", 0.2182, 0.1101, 0.9148], ["Ca", 0.587, 0.6419, 0.4718], ["O", 0.8767, 0.3556, 0.6699], ["O", 0.4333, 0.5391, 0.7589], ["O", 0.6068, 0.3515, 0.8034], ["O", 0.7252, 0.7443, 0.44], ["Ca", 0.3351, 0.5265, 0.6116], ["Ca", 0.9602, 0.2098, 0.8033], ["Ca", 0.4235, 0.8732, 0.8313], ["Ca", 0.5396, 0.1603, 0.4536], ["Ca", 0.7194, 0.1645, 0.5503], ["O", 0.9236, 0.6588, 0.666], ["Ca", 0.4053, 0.7461, 0.5451], ["O", 0.2922, 0.6837, 0.9029], ["O", 0.2748, 0.314, 0.8869], ["O", 0.5259, 0.7915, 0.9565], ["Ca", 0.3767, 0.8931, 0.4598], ["O", 0.0583, 0.043, 0.7873], ["O", 0.0858, 0.8116, 0.5062], ["Ca", 0.7355, 0.3578, 0.8509], ["O", 0.5269, 0.9461, 0.4278], ["O", 0.5124, 0.8098, 0.4977], ["Ca", 0.0255, 0.5074, 0.7939], ["O", 0.5189, 0.7639, 0.5924], ["O", 0.1609, 0.4543, 0.6214], ["Ca", 0.5676, 0.7305, 0.6593], ["O", 0.9148, 0.5426, 0.7407], ["O", 0.5171, 0.4717, 0.8775], ["Ca", 0.8705, 0.6972, 0.6105], ["O", 0.7429, 0.8427, 0.6286], ["O", 0.0776, 0.0026, 0.4309], ["Ca", 0.8388, 0.7203, 0.7642], ["O", 0.8189, 0.8405, 0.8764], ["O", 0.6628, 0.5353, 0.6396], ["O", 0.7981, 0.0187, 0.9513], ["Ca", 0.225, 0.2198, 0.7388], ["Ca", 0.2472, 0.1783, 0.5561], ["Ca", 0.3526, 0.4823, 0.9071], ["O", 0.2154, 0.7063, 0.7293], ["O", 0.5693, 0.1555, 0.738], ["O", 0.4006, 0.3535, 0.6242], ["O", 0.7866, 0.4371, 0.973], ["O", 0.0902, 0.3318, 0.7724], ["Ca", 0.7631, 0.3547, 0.6202], ["O", 0.469, 0.9198, 0.6667], ["Ca", 0.7191, 0.0515, 0.6334], ["O", 0.6551, 0.3565, 0.5669], ["Ca", 0.4282, 0.1764, 0.8494], ["Ca", 0.4372, 0.4831, 0.8188], ["O", 0.3257, 0.0279, 0.871], ["O", 0.0553, 0.0347, 0.8917], ["O", 0.5923, 0.035, 0.581], ["Ca", 0.5936, 0.6551, 0.8561], ["O", 0.8251, 0.1717, 0.5994], ["O", 0.0556, 0.8284, 0.9622], ["Ca", 0.1858, 0.1301, 0.4667], ["Ca", 0.727, 0.2295, 0.704], ["Ca", 0.2038, 0.3275, 0.8242], ["O", 0.2527, 0.7961, 0.4276], ["Ca", 0.8615, 0.6556, 0.8483], ["Ca", 0.9928, 0.4905, 0.6436], ["O", 0.9536, 0.848, 0.7316], ["O", 0.5477, 0.0458, 0.8205], ["Ca", 0.6947, 0.775, 0.9204], ["O", 0.2869, 0.9585, 0.9541], ["Ca", 0.123, 0.897, 0.5572], ["Ca", 0.1474, 0.6718, 0.9387], ["O", 0.2226, 0.8312, 0.8215], ["Ca", 0.7844, 0.2433, 0.9577], ["Ca", 0.4678, 0.1159, 0.6891]]}, "structure_after_r2scan": {"lattice_angstrom": [[11.592, 0.0, 0.0], [0.0, 11.592, 0.0], [0.0, 0.0, 37.647]], "sites_fractional": [["Ge", 0.9961, 0.9737, 0.3891], ["Ge", 0.2676, 0.2952, 0.3927], ["Ge", 0.0151, 0.5097, 0.3896], ["Ge", 0.2147, 0.7251, 0.3857], ["Ge", 0.527, 0.9982, 0.3814], ["Ge", 0.7119, 0.2329, 0.3859], ["Ge", 0.4984, 0.4678, 0.3862], ["Ge", 0.7725, 0.7724, 0.3946], ["Ge", 0.1366, 0.3881, 0.3489], ["Sn", 0.3546, 0.1167, 0.3542], ["Ge", 0.1147, 0.8634, 0.3457], ["Sn", 0.3805, 0.6222, 0.351], ["Ge", 0.618, 0.3646, 0.3434], ["Sn", 0.8816, 0.129, 0.3528], ["Ge", 0.6463, 0.8714, 0.3467], ["Sn", 0.8643, 0.617, 0.3511], ["Ge", 0.0099, 0.2586, 0.3105], ["Ge", 0.239, 0.9908, 0.3086], ["Ge", 0.9924, 0.7445, 0.3078], ["Ge", 0.2517, 0.503, 0.3072], ["Ge", 0.4897, 0.24, 0.3087], ["Ge", 0.7563, 0.0028, 0.3081], ["Ge", 0.5085, 0.755, 0.3095], ["Ge", 0.7405, 0.4925, 0.3077], ["Ge", 0.125, 0.125, 0.2707], ["Ge", 0.375, 0.375, 0.2707], ["Ge", 0.125, 0.625, 0.2707], ["Ge", 0.375, 0.875, 0.2707], ["Ge", 0.625, 0.125, 0.2707], ["Ge", 0.875, 0.375, 0.2707], ["Ge", 0.625, 0.625, 0.2707], ["Ge", 0.875, 0.875, 0.2707], ["Ge", 0.0041, 0.9959, 0.2335], ["Ge", 0.2459, 0.2541, 0.2335], ["Ge", 0.0041, 0.4959, 0.2335], ["Ge", 0.2459, 0.7541, 0.2335], ["Ge", 0.5041, 0.9959, 0.2335], ["Ge", 0.7459, 0.2541, 0.2335], ["Ge", 0.5041, 0.4959, 0.2335], ["Ge", 0.7459, 0.7541, 0.2335], ["Ge", 0.125, 0.375, 0.1937], ["Sn", 0.375, 0.125, 0.1937], ["Ge", 0.125, 0.875, 0.1937], ["Sn", 0.375, 0.625, 0.1937], ["Ge", 0.625, 0.375, 0.1937], ["Sn", 0.875, 0.125, 0.1937], ["Ge", 0.625, 0.875, 0.1937], ["Sn", 0.875, 0.625, 0.1937], ["Ge", 0.0041, 0.2541, 0.154], ["Ge", 0.2459, 0.9959, 0.154], ["Ge", 0.0041, 0.7541, 0.154], ["Ge", 0.2459, 0.4959, 0.154], ["Ge", 0.5041, 0.2541, 0.154], ["Ge", 0.7459, 0.9959, 0.154], ["Ge", 0.5041, 0.7541, 0.154], ["Ge", 0.7459, 0.4959, 0.154], ["Ge", 0.125, 0.125, 0.1167], ["Ge", 0.375, 0.375, 0.1167], ["Ge", 0.125, 0.625, 0.1167], ["Ge", 0.375, 0.875, 0.1167], ["Ge", 0.625, 0.125, 0.1167], ["Ge", 0.875, 0.375, 0.1167], ["Ge", 0.625, 0.625, 0.1167], ["Ge", 0.875, 0.875, 0.1167], ["Ge", 0.0013, 0.9977, 0.0778], ["Ge", 0.2541, 0.245, 0.0784], ["Ge", 0.0127, 0.4896, 0.078], ["Ge", 0.2429, 0.7537, 0.0767], ["Ge", 0.5091, 0.9928, 0.0771], ["Ge", 0.7453, 0.255, 0.0789], ["Ge", 0.493, 0.5057, 0.0805], ["Ge", 0.7487, 0.7534, 0.0804], ["Ge", 0.1361, 0.3643, 0.0382], ["Sn", 0.3888, 0.1261, 0.0348], ["Ge", 0.1332, 0.8888, 0.0355], ["Sn", 0.3721, 0.6298, 0.0344], ["Ge", 0.6149, 0.3819, 0.0452], ["Sn", 0.8805, 0.1326, 0.0362], ["Ge", 0.6387, 0.8747, 0.0379], ["Sn", 0.8835, 0.6286, 0.0413], ["Ge", 0.0379, 0.2365, 0.9934], ["Ge", 0.24, 0.0192, 0.9938], ["Ge", 0.9118, 0.7858, 0.9926], ["Ge", 0.2699, 0.465, 0.9973], ["Ge", 0.4991, 0.2888, 0.9981], ["Ge", 0.7921, 0.9669, 0.9977], ["Ge", 0.5363, 0.7356, 0.9984], ["Ge", 0.7227, 0.5153, 0.0084], ["Ca", 0.0105, 0.6808, 0.7119], ["O", 0.7712, 0.1518, 0.8389], ["O", 0.3277, 0.3358, 0.7035], ["O", 0.6699, 0.7171, 0.7142], ["Ca", 0.5807, 0.5773, 0.5851], ["O", 0.1864, 0.2883, 0.4314], ["Ca", 0.4481, 0.0408, 0.527], ["O", 0.9612, 0.4721, 0.5182], ["Ca", 0.743, 0.5417, 0.6915], ["Ca", 0.7766, 0.4738, 0.5405], ["O", 0.0323, 0.5775, 0.8994], ["O", 0.7152, 0.5989, 0.8968], ["O", 0.8944, 0.8648, 0.4074], ["O", 0.6278, 0.0689, 0.4983], ["O", 0.4276, 0.6747, 0.8209], ["Ca", 0.0764, 0.3784, 0.9009], ["Ca", 0.467, 0.3373, 0.7506], ["Ca", 0.5309, 0.6976, 0.7642], ["Ca", 0.495, 0.2362, 0.5978], ["Ca", 0.9443, 0.3387, 0.7244], ["O", 0.3648, 0.0704, 0.4713], ["Ca", 0.95, 0.6684, 0.5313], ["Ca", 0.0586, 0.8507, 0.7786], ["O", 0.6475, 0.4774, 0.4939], ["O", 0.9864, 0.2814, 0.9519], ["Ca", 0.3842, 0.8509, 0.915], ["Ca", 0.6567, 0.9034, 0.4707], ["O", 0.402, 0.8459, 0.7644], ["Ca", 0.4884, 0.3932, 0.5271], ["O", 0.6834, 0.6595, 0.8029], ["O", 0.8216, 0.0492, 0.6785], ["Ca", 0.898, 0.1701, 0.8839], ["O", 0.5906, 0.1373, 0.39], ["O", 0.627, 0.4066, 0.7188], ["Ca", 0.0592, 0.8048, 0.4471], ["Ca", 0.2989, 0.5376, 0.7108], ["Ca", 0.657, 0.8433, 0.5731], ["O", 0.5842, 0.5241, 0.4198], ["Ca", 0.62, 0.4434, 0.9244], ["Ca", 0.8652, 0.5433, 0.9274], ["O", 0.1033, 0.2096, 0.6024], ["O", 0.0001, 0.7588, 0.579], ["Ca", 0.4943, 0.4115, 0.6679], ["Ca", 0.4154, 0.9235, 0.6075], ["Ca", 0.9451, 0.1727, 0.6444], ["Ca", 0.7978, 0.8428, 0.6837], ["O", 0.6236, 0.6111, 0.9857], ["O", 0.1204, 0.234, 0.5102], ["O", 0.1441, 0.1332, 0.9788], ["O", 0.4, 0.3654, 0.4069], ["O", 0.3002, 0.9253, 0.5563], ["O", 0.585, 0.2686, 0.9613], ["Ca", 0.1349, 0.0042, 0.8404], ["O", 0.5839, 0.212, 0.6521], ["Ca", 0.2782, 0.6821, 0.7837], ["Ca", 0.1524, 0.6703, 0.856], ["Ca", 0.673, 0.9682, 0.853], ["Ca", 0.0309, 0.3744, 0.5726], ["O", 0.1018, 0.6325, 0.4051], ["O", 0.7121, 0.2701, 0.4307], ["O", 0.0586, 0.208, 0.6945], ["Ca", 0.9415, 0.0561, 0.7277], ["O", 0.5416, 0.8371, 0.8782], ["Ca", 0.2044, 0.2942, 0.6496], ["O", 0.8758, 0.4675, 0.5941], ["Ca", 0.0604, 0.381, 0.4767], ["Ca", 0.4133, 0.048, 0.7685], ["O", 0.0247, 0.2674, 0.8548], ["O", 0.9519, 0.455, 0.4283], ["Ca", 0.7524, 0.4473, 0.4446], ["O", 0.8248, 0.2057, 0.7516], ["O", 0.3926, 0.3869, 0.98], ["O", 0.2957, 0.0517, 0.7211], ["O", 0.3288, 0.2274, 0.7947], ["O", 0.867, 0.7341, 0.9504], ["Ca", 0.9296, 0.9045, 0.9171], ["O", 0.2058, 0.5201, 0.8225], ["Ca", 0.6573, 0.1664, 0.788], ["Ca", 0.3146, 0.8642, 0.7112], ["O", 0.3942, 0.591, 0.6624], ["Ca", 0.7125, 0.4676, 0.7747], ["O", 0.4094, 0.2205, 0.5437], ["O", 0.8378, 0.4596, 0.8203], ["O", 0.4112, 0.5498, 0.5532], ["O", 0.1998, 0.4935, 0.9574], ["O", 0.7753, 0.3262, 0.906], ["O", 0.9663, 0.6996, 0.8038], ["O", 0.7427, 0.669, 0.5552], ["Ca", 0.2067, 0.1157, 0.9125], ["Ca", 0.58, 0.6349, 0.4693], ["O", 0.8528, 0.3508, 0.6694], ["O", 0.4087, 0.5365, 0.7588], ["O", 0.5841, 0.3477, 0.803], ["O", 0.7186, 0.7436, 0.4375], ["Ca", 0.3103, 0.523, 0.6108], ["Ca", 0.9388, 0.2062, 0.802], ["Ca", 0.401, 0.8702, 0.8306], ["Ca", 0.5373, 0.153, 0.4519], ["Ca", 0.6945, 0.1605, 0.5506], ["O", 0.8983, 0.6585, 0.6654], ["Ca", 0.3906, 0.7393, 0.5418], ["O", 0.2747, 0.6879, 0.9049], ["O", 0.2549, 0.3093, 0.8866], ["O", 0.5177, 0.7977, 0.9573], ["Ca", 0.3792, 0.8908, 0.4548], ["O", 0.0356, 0.0412, 0.7868], ["O", 0.0563, 0.7997, 0.503], ["Ca", 0.7145, 0.353, 0.8501], ["O", 0.5368, 0.9525, 0.4262], ["O", 0.5027, 0.802, 0.4942], ["Ca", 0.0013, 0.5071, 0.793], ["O", 0.4963, 0.7579, 0.5909], ["O", 0.1347, 0.4549, 0.6213], ["Ca", 0.5421, 0.7258, 0.6587], ["O", 0.8895, 0.5395, 0.7397], ["O", 0.4989, 0.4688, 0.878], ["Ca", 0.8488, 0.6933, 0.6091], ["O", 0.7185, 0.8382, 0.6277], ["O", 0.0719, 0.9993, 0.4285], ["Ca", 0.8127, 0.7183, 0.7624], ["O", 0.8052, 0.8473, 0.8774], ["O", 0.6368, 0.529, 0.6391], ["O", 0.7893, 0.0134, 0.9528], ["Ca", 0.2006, 0.2152, 0.7383], ["Ca", 0.2228, 0.1833, 0.5567], ["Ca", 0.331, 0.4808, 0.9053], ["O", 0.1922, 0.7022, 0.7288], ["O", 0.5453, 0.1522, 0.7368], ["O", 0.3711, 0.3466, 0.6225], ["O", 0.7755, 0.4411, 0.9717], ["O", 0.0663, 0.3303, 0.7721], ["Ca", 0.7373, 0.3522, 0.6204], ["O", 0.4425, 0.914, 0.6651], ["Ca", 0.6919, 0.0474, 0.633], ["O", 0.6303, 0.3534, 0.5664], ["Ca", 0.4109, 0.1739, 0.8467], ["Ca", 0.4141, 0.4803, 0.8181], ["O", 0.3088, 0.0256, 0.8693], ["O", 0.0409, 0.0326, 0.893], ["O", 0.5656, 0.0305, 0.5804], ["Ca", 0.5689, 0.6518, 0.8569], ["O", 0.7977, 0.1688, 0.5995], ["O", 0.0616, 0.8154, 0.9844], ["Ca", 0.1829, 0.1276, 0.4638], ["Ca", 0.7017, 0.227, 0.7033], ["Ca", 0.1813, 0.3246, 0.8229], ["O", 0.2479, 0.7927, 0.426], ["Ca", 0.8335, 0.6567, 0.8457], ["Ca", 0.9673, 0.4889, 0.6449], ["O", 0.929, 0.8463, 0.7309], ["O", 0.5271, 0.0414, 0.8188], ["Ca", 0.6837, 0.7789, 0.9204], ["O", 0.2801, 0.9688, 0.9528], ["Ca", 0.1043, 0.8838, 0.5531], ["Ca", 0.1358, 0.6682, 0.9425], ["O", 0.198, 0.8281, 0.8216], ["Ca", 0.7794, 0.2467, 0.9575], ["Ca", 0.444, 0.1095, 0.6877]]}, "definitions": "The barrier for holes is the channel's valence edge less the insulator's, and that for electrons is the insulator's conduction edge less the channel's. By our own rule, the glass's valence edge passes over one filled level for every 20 anions, which in oxides usually puts it 0.2 to 0.7 eV under the highest, and with nitrogen can put it further. Its conduction edge passes over up to as many empty levels that are spread over fewer than ten atoms.", "notes_on_the_results": {"caveats": ["The channel has next to no gap in this calculation, and any that the real one has would lower the barrier for electrons."]}, "run_times": ["r²SCAN and HSE06 on the channel's crystal in our DFT code (8 atoms): 55 s on 16 vCPUs (Intel Xeon).", "melt, quench and vibrations of the glass with PET-MAD, 6 runs (112 atoms): 1,870 to 2,284 s each on 4 vCPUs (AMD EPYC).", "r²SCAN relaxation of the glass in our DFT code, 6 runs (112 atoms): 133 to 741 s each on 16 vCPUs (AMD EPYC).", "levels of the glass in our DFT code, once with HSE06 and twice with dielectric-dependent PBE0, 6 runs (112 atoms): 326 to 710 s each on 16 vCPUs (AMD EPYC, Intel Xeon).", "melt and quench of the insulator on the channel with PET-MAD, 10 runs (246 atoms): 545 to 1,085 s each on 16 vCPUs (AMD EPYC, Intel Xeon).", "r²SCAN relaxation of the stack in our DFT code, 10 runs (246 atoms): 425 to 986 s each on 16 vCPUs (AMD EPYC, Intel Xeon)."]}